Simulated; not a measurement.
{"formula": "Zr2VSi2", "space_group": "P4/mbm", "property": "electric field gradients and quadrupole couplings", "method": {"name": "r²SCAN", "program": "dft", "known_error": "In our tests on 74 crystals, none a known magnet or with a U, 83 quadrupole couplings lay typically 10% from the measured ones, but small ones can be far off, and in four salts with nearly degenerate d orbitals Fe's Mössbauer splittings were mostly 1.6 to 3 times too large."}, "notes": ["The gradients are for atoms at rest. Vzz is the tensor's principal value of largest size. A coupling is the size of eQVzz/h, for the isotope's tabulated quadrupole moment Q (Stone, IAEA, INDC(NDS)-0833, 2021).", "The remaining notes are on the crystal's structure and ground state.", "r²SCAN can give a metal moments that are too large, or that the real one lacks, and can choose the wrong order."], "caution": "Some of these results are doubtful; see the notes after them.", "structure": {"cell": {"a": 6.696, "c": 3.817}, "sites": [["Zr", "4g", 0.1742, 0.6742, 0], ["V", "2b", 0, 0, 0.5], ["Si", "4h", 0.372, 0.872, 0.5]], "relaxed_in": "r²SCAN", "starting_structure": "a calculated one from the Alexandria database"}, "values": {"sites": {"Zr": {"Vzz_1e21_V_per_m2": 2.43, "asymmetry": 0.04, "isotope": "91Zr", "quadrupole_coupling_size_MHz": 10.3, "highest_NQR_line_MHz": 3.1}, "V": {"Vzz_1e21_V_per_m2": 1.11, "asymmetry": 0.61, "Vzz_axis": "along c", "isotope": "51V", "quadrupole_coupling_size_MHz": 1.4, "highest_NQR_line_MHz": 0.288}, "Si": {"Vzz_1e21_V_per_m2": 2.18, "asymmetry": 0.36}}}, "ground_state": {"method": "r²SCAN", "program": "dft", "energy_above_hull_meV_per_atom": 57, "magnetic_order": "antiferromagnetic"}, "notes_on_the_results": {"notes": ["By Löwdin's projections, V's d orbitals hold 3.86 electrons, and dxy + dx²−y² − (dxz + dyz)/2 − dz² is +0.05, with z along the axis of Vzz. These counts move charge from anions to cations, so they compare only between sites with like neighbours, and to about 0.03 electron. A positive imbalance makes Vzz more positive, but uneven p orbitals, which aren't counted, often outweigh it.", "At Zr and Si, a coarser mesh of k-points may change the gradient by up to a quarter, or by 0.04 × 10²¹ V/m² where it is small.", "The gradients are those of the magnetic state, whose order, uneven filling of the orbitals or slight distortion can give a site a gradient or an asymmetry that the structure's symmetry forbids. Where it makes a site's atoms differ, the largest is given. Vzz runs from +2.08 to +2.18 at Si. An NQR line leaves out the hyperfine field of that order, which would split it."]}, "run_times": {"this_property": ["r²SCAN single point with electric field gradients, 2 runs (20 atoms, spin-polarised): 27 s (256 k-points) and 50 s (640 k-points) on 16 vCPUs (AMD EPYC).", "r²SCAN single point (20 atoms, 256 k-points, spin-polarised): 36 s on 16 vCPUs (AMD EPYC).", "Together these used 30 vCPU-minutes."]}}